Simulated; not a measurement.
{"formula": "HgZn2S3", "space_group": "Fdd2", "property": "point defect", "of": {"defect": "interstitial S"}, "method": {"name": "HSE06 supercell at one k-point, with the atoms held where r²SCAN left them after a search in PBEsol, and corrected for its size", "program": "VASP 6.6.1, with our DFT code for the band gap and the permittivities, and pydefect 0.10.1 for the correction"}, "notes": ["Charges from +2 to −2 were calculated, in a supercell of 72 atoms whose images lie 11.1 Å apart. There, at one mean-value k-point, away from Γ, VASP relaxed 16 defect structures with PBEsol, and then, with r²SCAN, the best at each charge that the defect held. A relaxation stops, often at its first step in the second functional, once it is predicted to gain under 4 meV more in the first or 8 meV in the second, and that gain is counted. One that runs out of steps may have up to 50 meV left. The size correction (after Kumagai and Oba) uses a static permittivity of 11.5 to 12.2 by axis.", "VASP then ran HSE06 on three of the defect's structures and on the perfect cell, with the atoms held. Those are the states that were stable in r²SCAN or might become so, and the hybrid hasn't tested any other charge. The valence-band top is the perfect cell's highest level, moved by r²SCAN's step from its k-point to the true top, and the gap of 2.1 eV is HSE06's by our DFT code. These values leave out spin–orbit coupling, which hardly changes the ground state's gap.", "Each charge's spin was chosen at a k-point that splits degenerate levels, and in PBEsol unless another came close there, so a higher one may be the true one. Only its likeliest places were calculated, so a lower one may have been missed. Only the nearest neighbours are listed, so longer bonds may be left out.", "The remaining notes are on the crystal's structure and ground state.", "The gap in r²SCAN is typically 20 to 30% too narrow, by our tests."], "caution": "Some of these results are doubtful; see the notes after them.", "structure": {"cell": {"a": 7.88, "b": 23.652, "c": 11.056}, "sites": [["Hg", "16b", 0.0033, 0.1707, 0], ["Zn", "8a", 0, 0, 0.4993], ["Zn", "8a", 0, 0, 0.9994], ["Zn", "16b", 0.0003, 0.165, 0.4996], ["S", "16b", 0.0012, 0.2584, 0.1338], ["S", "16b", 0.0161, 0.4207, 0.6224], ["S", "16b", 0.0174, 0.0824, 0.617]], "relaxed_in": "r²SCAN", "starting_structure": "a calculated one from the Alexandria database"}, "values": {"host_band_gap_eV": 2.11, "stable_charges": [2, 1, 0], "transition_levels": [{"charges": "+2/+1", "above_valence_band_eV": 0.37, "below_conduction_band_eV": 1.74}, {"charges": "+1/0", "above_valence_band_eV": 0.5, "below_conduction_band_eV": 1.61}]}, "ground_state": {"method": "r²SCAN", "program": "our DFT code", "energy_above_hull_meV_per_atom": 21, "magnetic_order": "none"}, "notes_on_the_results": {"notes": ["As the Fermi level rises through the gap, the defect's charge goes from +2 to +1, then 0. (+2/+1) lies 0.37 eV above the valence-band top and 1.74 eV below the conduction-band bottom. (+1/0) lies 0.50 eV above the valence-band top and 1.61 eV below the conduction-band bottom. No negative state was found to be stable in the gap.", "Counting from the valence-band top, the study from r²SCAN's energies, in the same gap, has (+2/+1) at 0.26 eV; (+1/0) at 0.59 eV.", "At a charge of 0, it has 1 S at 2.04 Å and 2 Zn at 2.29 to 2.32 Å, and one S atom has moved 1.1 Å away from it. At a charge of +1, with one unpaired electron and 68% of the atoms' spin on two S, it has 1 S at 1.97 Å and 1 Zn at 2.34 Å, and one S atom has moved 0.8 Å away from it. At a charge of +2, it has 2 S at 2.03 to 2.18 Å, and one Zn atom has moved 0.8 Å away from it.", "The charge +1 is stable by only 0.07 eV, which is within this method's error, so it may not be stable at all."], "on_the_method": {"known_error": "This sort of defect wasn't checked systematically, but donors' levels deeper than 0.1 eV were 0.3 eV from measured ones on average, and anion vacancies' 0.5 eV."}}, "run_times": {"this_property": ["Our DFT code, r²SCAN single point (24 atoms, 25 k-points): 24 s on 4 vCPUs (AMD EPYC).", "Our DFT code, HSE06 single point (24 atoms, 32 k-points): 2.3 min on 32 vCPUs (AMD EPYC).", "Our DFT code, r²SCAN single point with band energies (24 atoms, 48 k-points, bands at 4 k-points): 37 s on 4 vCPUs (AMD EPYC).", "Our DFT code, r²SCAN DFPT Γ-point phonons, permittivity and Born charges with their ground state (24 atoms, 48 k-points, further k-points of its own for the field's response): 6.1 min on 16 vCPUs (AMD EPYC).", "pydefect, finite-size charge corrections, 17 runs: 2 to 3 s each on 4 vCPUs, summing to 36 s.", "Its runs, timed or not, include those on the perfect crystal, and the semilocal search for the defect's structures."]}}